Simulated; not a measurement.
{"formula": "PbAs2O4", "space_group": "P2_1/c", "property": "infrared spectrum", "method": {"name": "r²SCAN, from the harmonic vibrations at Γ and the Born charges", "program": "dft", "known_error": "In our tests of r²SCAN on 200 measured infrared and Raman lines of 41 crystals, half of the frequencies were within 1.6% and nine in ten within 7%, soft ones worst, but no intensity was compared with a measurement."}, "notes": ["By symmetry, the optical modes are 21Ag + 21Bg, seen in Raman spectra alone; and 20Au + 19Bu, seen in infrared spectra alone.", "Only a few kinds of bond are examined in naming a mode's motion, so it may also stretch others.", "The lines are at their harmonic, transverse frequencies. Stability away from Γ wasn't calculated. Intensities are areas, averaged over directions and for a mole of the formula as it's written. A relative one has the largest as 100, and is null where symmetry forbids the line. Brackets give the direction of the field that is absorbed. Only the main shares of the kinetic energy are given.", "The values leave out spin–orbit coupling.", "The remaining notes are on the crystal's structure and ground state.", "The gap in r²SCAN is typically 20 to 30% too narrow, by our tests.", "With spin–orbit coupling a gap in r²SCAN is usually too narrow, so it needn't be nearer the real one than the gap without."], "caution": "Some of these results are doubtful; see the notes after them.", "structure": {"cell": {"a": 7.128, "b": 11.976, "c": 6.241, "beta": 113.54}, "sites": [["Pb", "4e", 0.0145, 0.1545, 0.0875], ["As", "4e", 0.293, 0.0843, 0.7062], ["As", "4e", 0.3765, 0.6419, 0.998], ["O", "4e", 0.1834, 0.7274, 0.8104], ["O", "4e", 0.1887, 0.1962, 0.5181], ["O", "4e", 0.2106, 0.5241, 0.9833], ["O", "4e", 0.4445, 0.5907, 0.762]], "relaxed_in": "r²SCAN", "starting_structure": "a measured one from the Crystallography Open Database"}, "values": {"infrared_active_lines": 39, "strongest_line_cm-1": 601, "its_intensity_km_per_mol": 1481, "total_intensity_km_per_mol": 5113, "highest_polar_longitudinal_frequency_cm-1": 782, "lines": [{"frequency_cm-1": 28, "symmetry": "Ag", "relative_intensity": null, "raman_active": true, "kinetic_energy": "Pb 73%, As 17%"}, {"frequency_cm-1": 37, "symmetry": "Ag", "relative_intensity": null, "raman_active": true, "kinetic_energy": "Pb 61%, As 25%"}, {"frequency_cm-1": 42, "symmetry": "Au (∥ b)", "relative_intensity": 0, "raman_active": false, "kinetic_energy": "Pb 58%, As 31%"}, {"frequency_cm-1": 48, "symmetry": "Bg", "relative_intensity": null, "raman_active": true, "kinetic_energy": "Pb 89%"}, {"frequency_cm-1": 60, "symmetry": "Bu (⊥ b)", "relative_intensity": 0, "raman_active": false, "kinetic_energy": "As 51%, Pb 33%, O 16%", "motion": "shifts As₄O₈ groups"}, {"frequency_cm-1": 61, "symmetry": "Bg", "relative_intensity": null, "raman_active": true, "kinetic_energy": "As 63%, O 23%", "motion": "turns As₄O₈ groups"}, {"frequency_cm-1": 67, "symmetry": "Ag", "relative_intensity": null, "raman_active": true, "kinetic_energy": "As 45%, Pb 40%"}, {"frequency_cm-1": 69, "symmetry": "Au (∥ b)", "relative_intensity": 0, "raman_active": false, "kinetic_energy": "As 44%, Pb 36%, O 20%", "motion": "shifts As₄O₈ groups"}, {"frequency_cm-1": 70, "symmetry": "Bu (⊥ b)", "relative_intensity": 3, "raman_active": false, "kinetic_energy": "Pb 49%, As 34%, O 17%"}, {"frequency_cm-1": 72, "symmetry": "Bg", "relative_intensity": null, "raman_active": true, "kinetic_energy": "Pb 64%, O 18%, As 18%"}, {"frequency_cm-1": 78, "symmetry": "Au (∥ b)", "relative_intensity": 0, "raman_active": false, "kinetic_energy": "Pb 55%, As 33%"}, {"frequency_cm-1": 85, "symmetry": "Ag", "relative_intensity": null, "raman_active": true, "kinetic_energy": "O 46%, As 39%"}, {"frequency_cm-1": 87, "symmetry": "Bg", "relative_intensity": null, "raman_active": true, "kinetic_energy": "Pb 70%, O 18%"}, {"frequency_cm-1": 101, "symmetry": "Ag", "relative_intensity": null, "raman_active": true, "kinetic_energy": "As 45%, Pb 33%, O 22%"}, {"frequency_cm-1": 106, "symmetry": "Bg", "relative_intensity": null, "raman_active": true, "kinetic_energy": "O 45%, As 45%", "motion": "bends As₄O₈ groups"}, {"frequency_cm-1": 106, "symmetry": "Au (∥ b)", "relative_intensity": 0, "raman_active": false, "kinetic_energy": "Pb 45%, As 39%, O 16%"}, {"frequency_cm-1": 107, "symmetry": "Bu (⊥ b)", "relative_intensity": 4, "raman_active": false, "kinetic_energy": "Pb 44%, As 40%, O 16%"}, {"frequency_cm-1": 113, "symmetry": "Ag", "relative_intensity": null, "raman_active": true, "kinetic_energy": "As 46%, O 32%, Pb 22%"}, {"frequency_cm-1": 115, "symmetry": "Bg", "relative_intensity": null, "raman_active": true, "kinetic_energy": "As 53%, O 25%, Pb 22%", "motion": "turns As₄O₈ groups"}, {"frequency_cm-1": 119, "symmetry": "Au (∥ b)", "relative_intensity": 2, "raman_active": false, "kinetic_energy": "Pb 49%, As 38%"}, {"frequency_cm-1": 120, "symmetry": "Bu (⊥ b)", "relative_intensity": 0, "raman_active": false, "kinetic_energy": "Pb 52%, As 27%, O 21%"}, {"frequency_cm-1": 136, "symmetry": "Ag", "relative_intensity": null, "raman_active": true, "kinetic_energy": "O 43%, Pb 29%, As 28%"}, {"frequency_cm-1": 137, "symmetry": "Bg", "relative_intensity": null, "raman_active": true, "kinetic_energy": "O 45%, As 35%, Pb 21%"}, {"frequency_cm-1": 146, "symmetry": "Au (∥ b)", "relative_intensity": 0, "raman_active": false, "kinetic_energy": "O 62%, As 37%", "motion": "bends As₄O₈ groups"}, {"frequency_cm-1": 147, "symmetry": "Bu (⊥ b)", "relative_intensity": 3, "raman_active": false, "kinetic_energy": "O 57%, As 40%", "motion": "bends As₄O₈ groups"}, {"frequency_cm-1": 153, "symmetry": "Bu (⊥ b)", "relative_intensity": 2, "raman_active": false, "kinetic_energy": "As 53%, O 39%", "motion": "bends As₄O₈ groups"}, {"frequency_cm-1": 160, "symmetry": "Au (∥ b)", "relative_intensity": 0, "raman_active": false, "kinetic_energy": "As 61%, O 38%", "motion": "bends As₄O₈ groups"}, {"frequency_cm-1": 166, "symmetry": "Ag", "relative_intensity": null, "raman_active": true, "kinetic_energy": "As 60%, O 22%, Pb 18%", "motion": "bends As₄O₈ groups"}, {"frequency_cm-1": 167, "symmetry": "Bg", "relative_intensity": null, "raman_active": true, "kinetic_energy": "As 70%, O 26%", "motion": "bends As₄O₈ groups"}, {"frequency_cm-1": 171, "symmetry": "Ag", "relative_intensity": null, "raman_active": true, "kinetic_energy": "O 55%, As 44%", "motion": "bends As₄O₈ groups"}, {"frequency_cm-1": 182, "symmetry": "Bg", "relative_intensity": null, "raman_active": true, "kinetic_energy": "O 51%, As 48%", "motion": "bends As₄O₈ groups"}, {"frequency_cm-1": 184, "symmetry": "Au (∥ b)", "relative_intensity": 0, "raman_active": false, "kinetic_energy": "As 63%, O 36%", "motion": "bends As₄O₈ groups"}, {"frequency_cm-1": 186, "symmetry": "Bu (⊥ b)", "relative_intensity": 2, "raman_active": false, "kinetic_energy": "As 61%, O 31%", "motion": "bends As₄O₈ groups"}, {"frequency_cm-1": 197, "symmetry": "Bg", "relative_intensity": null, "raman_active": true, "kinetic_energy": "As 58%, O 42%", "motion": "bends As₄O₈ groups"}, {"frequency_cm-1": 204, "symmetry": "Ag", "relative_intensity": null, "raman_active": true, "kinetic_energy": "As 57%, O 39%", "motion": "bends As₄O₈ groups"}, {"frequency_cm-1": 219, "symmetry": "Au (∥ b)", "relative_intensity": 5, "raman_active": false, "kinetic_energy": "O 88%", "motion": "bends As₄O₈ groups"}, {"frequency_cm-1": 236, "symmetry": "Bu (⊥ b)", "relative_intensity": 5, "raman_active": false, "kinetic_energy": "O 89%", "motion": "bends As₄O₈ groups"}, {"frequency_cm-1": 244, "symmetry": "Bu (⊥ b)", "relative_intensity": 2, "raman_active": false, "kinetic_energy": "O 92%", "motion": "bends As₄O₈ groups"}, {"frequency_cm-1": 249, "symmetry": "Au (∥ b)", "relative_intensity": 2, "raman_active": false, "kinetic_energy": "O 89%", "motion": "bends As₄O₈ groups"}, {"frequency_cm-1": 256, "symmetry": "Bg", "relative_intensity": null, "raman_active": true, "kinetic_energy": "O 72%, As 28%", "motion": "bends As₄O₈ groups"}, {"frequency_cm-1": 257, "symmetry": "Ag", "relative_intensity": null, "raman_active": true, "kinetic_energy": "O 76%, As 23%", "motion": "bends As₄O₈ groups"}, {"frequency_cm-1": 274, "symmetry": "Ag", "relative_intensity": null, "raman_active": true, "kinetic_energy": "O 77%, As 22%", "motion": "bends As₄O₈ groups"}, {"frequency_cm-1": 281, "symmetry": "Bu (⊥ b)", "relative_intensity": 3, "raman_active": false, "kinetic_energy": "O 51%, As 48%", "motion": "bends As₄O₈ groups"}, {"frequency_cm-1": 283, "symmetry": "Au (∥ b)", "relative_intensity": 1, "raman_active": false, "kinetic_energy": "O 51%, As 48%", "motion": "bends As₄O₈ groups"}, {"frequency_cm-1": 290, "symmetry": "Bg", "relative_intensity": null, "raman_active": true, "kinetic_energy": "O 75%, As 23%", "motion": "bends As₄O₈ groups"}, {"frequency_cm-1": 307, "symmetry": "Au (∥ b)", "relative_intensity": 5, "raman_active": false, "kinetic_energy": "O 74%, As 25%", "motion": "bends As₄O₈ groups"}, {"frequency_cm-1": 316, "symmetry": "Bu (⊥ b)", "relative_intensity": 2, "raman_active": false, "kinetic_energy": "O 76%, As 23%", "motion": "bends As₄O₈ groups"}, {"frequency_cm-1": 320, "symmetry": "Ag", "relative_intensity": null, "raman_active": true, "kinetic_energy": "O 84%", "motion": "bends As₄O₈ groups"}, {"frequency_cm-1": 323, "symmetry": "Bg", "relative_intensity": null, "raman_active": true, "kinetic_energy": "O 82%, As 17%", "motion": "bends As₄O₈ groups"}, {"frequency_cm-1": 362, "symmetry": "Bu (⊥ b)", "relative_intensity": 24, "raman_active": false, "kinetic_energy": "O 73%, As 26%", "motion": "bends As₄O₈ groups"}, {"frequency_cm-1": 374, "symmetry": "Au (∥ b)", "relative_intensity": 4, "raman_active": false, "kinetic_energy": "O 74%, As 24%", "motion": "bends As₄O₈ groups"}, {"frequency_cm-1": 387, "symmetry": "Ag", "relative_intensity": null, "raman_active": true, "kinetic_energy": "O 76%, As 24%", "motion": "bends As₄O₈ groups"}, {"frequency_cm-1": 392, "symmetry": "Ag", "relative_intensity": null, "raman_active": true, "kinetic_energy": "O 81%, As 18%", "motion": "bends As₄O₈ groups"}, {"frequency_cm-1": 395, "symmetry": "Bg", "relative_intensity": null, "raman_active": true, "kinetic_energy": "O 74%, As 25%", "motion": "bends As₄O₈ groups"}, {"frequency_cm-1": 401, "symmetry": "Bu (⊥ b)", "relative_intensity": 0, "raman_active": false, "kinetic_energy": "O 86%", "motion": "bends As₄O₈ groups"}, {"frequency_cm-1": 428, "symmetry": "Bg", "relative_intensity": null, "raman_active": true, "kinetic_energy": "O 89%", "motion": "bends As₄O₈ groups"}, {"frequency_cm-1": 432, "symmetry": "Au (∥ b)", "relative_intensity": 6, "raman_active": false, "kinetic_energy": "O 91%", "motion": "bends As₄O₈ groups"}, {"frequency_cm-1": 491, "symmetry": "Bu (⊥ b)", "relative_intensity": 22, "raman_active": false, "kinetic_energy": "O 81%, As 19%", "motion": "stretches As–O"}, {"frequency_cm-1": 497, "symmetry": "Au (∥ b)", "relative_intensity": 0, "raman_active": false, "kinetic_energy": "O 81%, As 19%", "motion": "stretches As–O"}, {"frequency_cm-1": 505, "symmetry": "Ag", "relative_intensity": null, "raman_active": true, "kinetic_energy": "O 77%, As 23%", "motion": "stretches As–O"}, {"frequency_cm-1": 509, "symmetry": "Bg", "relative_intensity": null, "raman_active": true, "kinetic_energy": "O 76%, As 24%", "motion": "stretches As–O"}, {"frequency_cm-1": 543, "symmetry": "Ag", "relative_intensity": null, "raman_active": true, "kinetic_energy": "O 81%, As 19%", "motion": "stretches As–O"}, {"frequency_cm-1": 545, "symmetry": "Bg", "relative_intensity": null, "raman_active": true, "kinetic_energy": "O 83%, As 17%", "motion": "stretches As–O"}, {"frequency_cm-1": 546, "symmetry": "Bu (⊥ b)", "relative_intensity": 17, "raman_active": false, "kinetic_energy": "O 76%, As 24%", "motion": "stretches As–O"}, {"frequency_cm-1": 551, "symmetry": "Au (∥ b)", "relative_intensity": 5, "raman_active": false, "kinetic_energy": "O 75%, As 24%", "motion": "stretches As–O"}, {"frequency_cm-1": 569, "symmetry": "Ag", "relative_intensity": null, "raman_active": true, "kinetic_energy": "O 91%", "motion": "stretches As–O antisymmetrically"}, {"frequency_cm-1": 575, "symmetry": "Bg", "relative_intensity": null, "raman_active": true, "kinetic_energy": "O 89%", "motion": "stretches As–O antisymmetrically"}, {"frequency_cm-1": 601, "symmetry": "Au (∥ b)", "relative_intensity": 100, "raman_active": false, "kinetic_energy": "O 86%", "motion": "stretches As–O"}, {"frequency_cm-1": 604, "symmetry": "Bu (⊥ b)", "relative_intensity": 92, "raman_active": false, "kinetic_energy": "O 84%, As 16%", "motion": "stretches As–O"}, {"frequency_cm-1": 610, "symmetry": "Ag", "relative_intensity": null, "raman_active": true, "kinetic_energy": "O 82%, As 18%", "motion": "stretches As–O"}, {"frequency_cm-1": 623, "symmetry": "Au (∥ b)", "relative_intensity": 4, "raman_active": false, "kinetic_energy": "O 88%", "motion": "stretches As–O"}, {"frequency_cm-1": 629, "symmetry": "Bg", "relative_intensity": null, "raman_active": true, "kinetic_energy": "O 86%", "motion": "stretches As–O"}, {"frequency_cm-1": 694, "symmetry": "Bu (⊥ b)", "relative_intensity": 5, "raman_active": false, "kinetic_energy": "O 86%", "motion": "stretches As–O"}, {"frequency_cm-1": 742, "symmetry": "Bu (⊥ b)", "relative_intensity": 18, "raman_active": false, "kinetic_energy": "O 88%", "motion": "stretches As–O"}, {"frequency_cm-1": 749, "symmetry": "Au (∥ b)", "relative_intensity": 4, "raman_active": false, "kinetic_energy": "O 89%", "motion": "stretches As–O"}, {"frequency_cm-1": 753, "symmetry": "Ag", "relative_intensity": null, "raman_active": true, "kinetic_energy": "O 88%", "motion": "stretches As–O"}, {"frequency_cm-1": 769, "symmetry": "Au (∥ b)", "relative_intensity": 0, "raman_active": false, "kinetic_energy": "O 90%", "motion": "stretches As–O"}, {"frequency_cm-1": 769, "symmetry": "Bg", "relative_intensity": null, "raman_active": true, "kinetic_energy": "O 86%", "motion": "stretches As–O"}, {"frequency_cm-1": 774, "symmetry": "Bu (⊥ b)", "relative_intensity": 2, "raman_active": false, "kinetic_energy": "O 91%", "motion": "stretches As–O"}, {"frequency_cm-1": 782, "symmetry": "Ag", "relative_intensity": null, "raman_active": true, "kinetic_energy": "O 90%", "motion": "stretches As–O"}, {"frequency_cm-1": 787, "symmetry": "Bg", "relative_intensity": null, "raman_active": true, "kinetic_energy": "O 91%", "motion": "stretches As–O"}]}, "ground_state": {"method": "r²SCAN", "program": "dft", "energy_above_hull_meV_per_atom": 0, "magnetic_order": "none"}, "notes_on_the_results": {"notes": ["The second strongest line, at 604 cm⁻¹, is 92% as strong as the strongest, so a small error could make them change places.", "The Born charges, as means over directions and each element's atoms, are 3.13 for Pb, 2.66 for As and −2.11 for O. A line's dipole needn't follow from the mean Born charges, since their principal values run from 1.57 to 3.46 for As and from −3.76 to −0.92 for O.", "The remaining notes are on the crystal's structure and ground state.", "The ground state's band edges weren't searched for again with spin–orbit coupling, so its gap with that may be too wide."]}, "run_times": {"this_property": ["r²SCAN DFPT Γ-point phonons, permittivity and Born charges with their ground state (28 atoms, 18 k-points, further k-points of its own for the field's response): 87 s on 16 vCPUs (AMD EPYC)."]}}